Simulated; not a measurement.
{"formula": "HgPdP2O7", "space_group": "C2/c", "property": "spin–orbit splittings at the band edges", "method": {"name": "r²SCAN with spin–orbit coupling", "program": "dft", "known_error": "In our tests on 11 semiconductors with no atom heavier than tellurium, r²SCAN's split-off energies were typically 5% under the measured ones (in Carrier and Wei, arXiv:cond-mat/0403409), while its gaps are usually too narrow, and its spin splittings have had only one test against measurement (Sakano et al., arXiv:1205.3005)."}, "notes": ["The bands, and so the gap, were made self-consistent with spin–orbit coupling, with no atom moved.", "The crystal has an inversion, which with time reversal keeps every level twofold, so no band's spins are split.", "Coordinates of k are in the reciprocal axes of the conventional cell.", "The remaining notes are on the crystal's structure and ground state.", "In our tests on compounds of Rh, Ir, Pd, Pt or Au with oxygen or a halogen, the gap in r²SCAN was typically 30 to 50% narrower than HSE06's, which may itself be too wide."], "values": {"r²SCAN_gap_without_the_coupling_eV": 1.76, "r²SCAN_gap_with_the_coupling_eV": 1.69, "valence_top_at": "zone-boundary point k = (0.5, 0.5, 0)", "conduction_bottom_at": "near k = (1, 0.31, 0)", "valence_spin_splitting_meV": 0, "valence_spin_splitting_coefficient_α_eV_Å": 0, "conduction_spin_splitting_meV": 0, "conduction_spin_splitting_coefficient_α_eV_Å": 0}, "structure": {"cell": {"a": 14.308, "b": 4.903, "c": 8.886, "beta": 101.24}, "sites": [["Hg", "4c", 0.25, 0.25, 0], ["Pd", "4a", 0, 0, 0], ["P", "8f", 0.1011, 0.3649, 0.2761], ["O", "4e", 0, 0.5208, 0.25], ["O", "8f", 0.1047, 0.2212, 0.1247], ["O", "8f", 0.1069, 0.178, 0.4143], ["O", "8f", 0.1782, 0.4181, 0.7976]], "relaxed_in": "r²SCAN", "starting_structure": "a calculated one from the Materials Project"}, "ground_state": {"method": "r²SCAN", "program": "dft", "energy_above_hull_meV_per_atom": 0, "magnetic_order": "none"}, "notes_on_the_results": {"notes": ["Without the coupling, neither edge is a threefold level that lies clear of the other bands, so no split-off energy is given."]}, "run_times": {"this_property": ["r²SCAN+SOC single point with band energies (22 atoms, 36 k-points, with a search for the band edges over many further k-points): 26 s on 16 vCPUs (AMD EPYC)."]}}